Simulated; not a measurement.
{"series": "Core levels after a step on bare W(110): TiCl₄ loses one Cl after another, the first as it arrives from the gas", "what_changes": "the number of ligands already lost", "about": "These values are gathered from the members' own records, and the series may have further members that aren't given here. A pair of members is compared in the methods that have both. The methods disagree on it if two put it in opposite orders, each by more than any stated margin, and it's otherwise too close to tell if one is within that margin. Signs are counted likewise. A percentage is null where the mean size is within the margin. Agreement between methods doesn't show that they're right.", "quantities": [{"quantity": "Ti 2p3/2 binding energy from the Fermi level, in eV", "methods_and_checks": ["Plane-wave PAW DFT in VASP 6.6.1, as the difference of total energies with and without a core hole, corrected on a surface for the hole's periodic images. Each functional takes the same structure, which r²SCAN+rVV10 in our DFT code relaxed, mostly from a learned potential's proposal. Each element's binding energies are tied to one measured line, so the functionals' agreement on their size shows little, and it's their changes between members that test them. The runs have a frozen core, and on our test molecules r²SCAN's 2p shifts of Al, Si, P and S were on average 6 to 7% larger than all-electron PySCF's, by up to 0.6 eV, and some metals' were off by as large a share or more. A small shift whose initial- and final-state parts nearly cancel can be off by a larger one. A member with unlike atoms of an element gives the sort that its note names. Unless the quantity names an element, that atom can be of another element from one member to the next, as the one that binds comes first. Outside metals each face has its own zero, its vacuum level, so a change of binding energy between faces includes that of their potentials, and spectra wouldn't show it as it stands. Members can differ in their site and coverage, and their own records have the known errors."], "members": [{"member": "0", "note": "2p3/2 of Ti in Cl3Ti, bonded to 3 Cl, and to 4 W of the surface; its own record has a doubt; its sort is unchecked against measurements. The runs have no spin, and for such a Ti cases with and without spin compare poorly.", "RPBE": 454.66, "PBEsol": 454.64}, {"member": "1", "note": "2p3/2 of Ti in Cl2Ti, bonded to 2 Cl, and to 4 W of the surface; its own record has a doubt; its sort is unchecked against measurements. The runs have no spin, and for such a Ti cases with and without spin compare poorly.", "RPBE": 453.95, "PBEsol": 453.95}, {"member": "2", "note": "2p3/2 of Ti in ClTi, bonded to Cl, and to 4 W of the surface; its own record has a doubt; its sort is unchecked against measurements. The runs have no spin, and for such a Ti cases with and without spin compare poorly.", "RPBE": 453.87, "PBEsol": 453.87}]}, {"quantity": "Cl 2p3/2 binding energy from the Fermi level, in eV", "methods_and_checks": ["Plane-wave PAW DFT in VASP 6.6.1, as the difference of total energies with and without a core hole, corrected on a surface for the hole's periodic images. Each functional takes the same structure, which r²SCAN+rVV10 in our DFT code relaxed, mostly from a learned potential's proposal. Each element's binding energies are tied to one measured line, so the functionals' agreement on their size shows little, and it's their changes between members that test them. The runs have a frozen core, and on our test molecules r²SCAN's 2p shifts of Al, Si, P and S were on average 6 to 7% larger than all-electron PySCF's, by up to 0.6 eV, and some metals' were off by as large a share or more. A small shift whose initial- and final-state parts nearly cancel can be off by a larger one. A member with unlike atoms of an element gives the sort that its note names. Unless the quantity names an element, that atom can be of another element from one member to the next, as the one that binds comes first. Outside metals each face has its own zero, its vacuum level, so a change of binding energy between faces includes that of their potentials, and spectra wouldn't show it as it stands. Members can differ in their site and coverage, and their own records have the known errors."], "members": [{"member": "0", "note": "2p3/2 of Cl, bonded to 3 W of the surface; its own record has a doubt; its sort is unchecked against measurements", "r²SCAN": 199.57, "RPBE": 199.62, "PBEsol": 199.65}, {"member": "1", "note": "2p3/2 of Cl, bonded to 3 W of the surface; its sort is unchecked against measurements", "r²SCAN": 199.5, "RPBE": 199.55, "PBEsol": 199.58}, {"member": "2", "note": "2p3/2 of Cl, bonded to 3 W of the surface; its sort is unchecked against measurements", "r²SCAN": 199.59, "RPBE": 199.62, "PBEsol": 199.65}], "agreement": {"margin": 0.1, "all methods": {"on_each_member's_sign": {"agree": 3, "disagree": 0}, "on_each_pair's_order": {"agree": 0, "disagree": 0, "too_close_to_tell": 3}}, "RPBE against r²SCAN": {"on_each_member's_sign": {"agree": 3, "disagree": 0}, "on_each_pair's_order": {"agree": 0, "disagree": 0, "too_close_to_tell": 3}, "mean_difference": 0.0433, "mean_absolute_difference_as_percent_of_the_mean_size": 0.0, "mean_absolute_difference_in_changes_between_members_as_percent_of_their_mean_size": null}, "PBEsol against r²SCAN": {"on_each_member's_sign": {"agree": 3, "disagree": 0}, "on_each_pair's_order": {"agree": 0, "disagree": 0, "too_close_to_tell": 3}, "mean_difference": 0.0733, "mean_absolute_difference_as_percent_of_the_mean_size": 0.0, "mean_absolute_difference_in_changes_between_members_as_percent_of_their_mean_size": null}}}, {"quantity": "shift from the substrate's own line, of a surface atom that the species has changed, in eV", "methods_and_checks": ["Plane-wave PAW DFT in VASP 6.6.1, as the difference of total energies with and without a core hole, corrected on a surface for the hole's periodic images. Each functional takes the same structure, which r²SCAN+rVV10 in our DFT code relaxed, mostly from a learned potential's proposal. Each element's binding energies are tied to one measured line, so the functionals' agreement on their size shows little, and it's their changes between members that test them. The runs have a frozen core, and on our test molecules r²SCAN's 2p shifts of Al, Si, P and S were on average 6 to 7% larger than all-electron PySCF's, by up to 0.6 eV, and some metals' were off by as large a share or more. A small shift whose initial- and final-state parts nearly cancel can be off by a larger one. A member with unlike atoms of an element gives the sort that its note names. Unless the quantity names an element, that atom can be of another element from one member to the next, as the one that binds comes first. Outside metals each face has its own zero, its vacuum level, so a change of binding energy between faces includes that of their potentials, and spectra wouldn't show it as it stands. Members can differ in their site and coverage, and their own records have the known errors."], "members": [{"member": "0", "note": "4f7/2 of surface W bonded to 10 W, and to Cl and Ti of the species; its own record has a doubt; its sort is unchecked against measurements", "r²SCAN": -0.1, "RPBE": -0.09, "PBEsol": -0.08}, {"member": "1", "note": "4f7/2 of surface W bonded to 10 W, and to Cl of the species; its sort is unchecked against measurements", "r²SCAN": -0.17, "RPBE": -0.17, "PBEsol": -0.16}, {"member": "2", "note": "4f7/2 of surface W bonded to 10 W, and to Cl of the species; its sort is unchecked against measurements", "r²SCAN": -0.13, "RPBE": -0.13, "PBEsol": -0.12}], "agreement": {"margin": 0.1, "all methods": {"on_each_member's_sign": {"agree": 2, "disagree": 0, "too_close_to_tell": 1}, "on_each_pair's_order": {"agree": 0, "disagree": 0, "too_close_to_tell": 3}}, "RPBE against r²SCAN": {"on_each_member's_sign": {"agree": 2, "disagree": 0, "too_close_to_tell": 1}, "on_each_pair's_order": {"agree": 0, "disagree": 0, "too_close_to_tell": 3}, "mean_difference": 0.00333, "mean_absolute_difference_as_percent_of_the_mean_size": 2.5, "mean_absolute_difference_in_changes_between_members_as_percent_of_their_mean_size": null}, "PBEsol against r²SCAN": {"on_each_member's_sign": {"agree": 2, "disagree": 0, "too_close_to_tell": 1}, "on_each_pair's_order": {"agree": 0, "disagree": 0, "too_close_to_tell": 3}, "mean_difference": 0.0133, "mean_absolute_difference_as_percent_of_the_mean_size": 10.0, "mean_absolute_difference_in_changes_between_members_as_percent_of_their_mean_size": null}}}]}